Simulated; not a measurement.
{"material": "amorphous Ge₄₆As₁₁Se₃₁S₁₂", "nominal_atomic_percent": {"As": 11.0, "Ge": 46.0, "S": 12.0, "Se": 31.0}, "how_its_cells_were_made": "A learned potential (a NEP) cooled 6 melts of about 100 atoms (starting temperature 1200 K) at 0.7 K/ps, under 0.3 GPa, and another, PET-MAD, annealed them. VASP, in r²SCAN+rVV10 without spin, then relaxed each glass's atoms and volume at 0 K. The melts were cooled under a load, which was chosen to bring six trial glasses near their measured densities. So fast a quench leaves more disorder than a real glass has, and the composition may really crystallise or unmix.", "cell": "Number 4 of 6. One cell's values scatter about the glass's.", "atoms_in_the_cell": {"As": 12, "Ge": 47, "S": 12, "Se": 32}, "structure": {"method": "A learned potential's quench, last relaxed in r²SCAN+rVV10 by our DFT code.", "cubic_cell_side_angstrom": 13.728, "positions_angstrom": {"As": [[4.22, 11.13, 8.84], [6.63, 11.53, 8.54], [5.5, 11.99, 12.46], [0.33, 5.51, 11.64], [3.12, 5.72, 7.09], [3.78, 3.94, 11.59], [1.78, 4.08, 13.02], [1.83, 0.62, 9.92], [5.76, 1.19, 9.78], [4.01, 3.56, 7.87], [2.65, 0.14, 12.19], [3.94, 10.63, 11.25]], "Ge": [[3.11, 2.8, 3.82], [0.41, 4.2, 9.58], [8.04, 3.12, 7.2], [6.47, 0.14, 5.99], [10.75, 12.63, 3.17], [0.65, 1.12, 1.72], [3.78, 5.17, 4.73], [9.43, 8.6, 9.06], [7.02, 9.24, 9.24], [2.84, 9.89, 0.66], [10.31, 12.03, 7.01], [4.6, 1.67, 11.93], [2.02, 7.32, 11.49], [5.32, 8.67, 11.01], [2.92, 2.12, 6.21], [10.31, 2.33, 12.82], [5.82, 9.64, 4.92], [2.51, 3.02, 9.71], [9.08, 8.33, 3.77], [0.24, 9.53, 7.42], [11.84, 8.72, 11.94], [0.94, 1.76, 13.01], [12.16, 2.74, 9.97], [10.24, 5.86, 0.25], [6.81, 12.86, 10.6], [7.84, 4.73, 2.82], [4.33, 1.16, 2.05], [7.39, 11.94, 2.79], [0.44, 9.24, 11.16], [12.28, 10.6, 5.82], [13.54, 11.13, 1.67], [7.19, 10.35, 13.33], [9.07, 10.74, 11.53], [0.71, 7.35, 4.18], [6.37, 5.67, 4.6], [2.4, 5.49, 1.76], [13.23, 0.48, 5.79], [7.88, 3.24, 0.0], [11.2, 1.72, 7.89], [2.52, 10.78, 4.46], [10.97, 5.18, 7.48], [11.59, 9.42, 1.73], [7.48, 6.4, 6.74], [11.3, 2.25, 5.29], [3.9, 13.55, 8.95], [11.13, 3.13, 2.55], [0.65, 5.54, 7.51]], "S": [[0.89, 1.79, 7.09], [9.58, 4.06, 5.84], [12.17, 13.33, 7.84], [1.34, 9.52, 2.61], [3.2, 6.98, 3.57], [6.1, 10.55, 1.69], [3.83, 7.16, 10.14], [11.65, 3.89, 0.34], [9.38, 9.22, 1.63], [8.96, 12.9, 1.61], [0.83, 2.58, 3.42], [6.43, 8.22, 12.87]], "Se": [[6.48, 7.76, 3.37], [13.38, 7.49, 8.54], [9.7, 7.46, 6.85], [0.86, 10.79, 13.07], [8.11, 10.81, 4.8], [12.79, 5.1, 5.79], [0.27, 12.01, 4.74], [9.76, 0.32, 4.98], [11.98, 0.66, 1.72], [0.08, 5.77, 2.42], [8.56, 2.47, 2.36], [12.65, 1.13, 11.79], [0.74, 10.85, 9.42], [8.88, 1.31, 8.46], [10.18, 7.31, 10.91], [2.93, 7.43, 13.71], [7.4, 4.95, 8.62], [6.4, 2.58, 5.59], [5.59, 13.31, 3.7], [10.27, 3.84, 10.88], [3.84, 13.62, 6.52], [12.36, 7.46, 0.26], [2.33, 9.18, 6.34], [11.15, 10.85, 12.75], [10.93, 10.37, 9.06], [6.44, 5.05, 0.96], [2.38, 13.24, 2.06], [6.42, 1.26, 13.45], [9.04, 13.15, 11.26], [11.98, 8.75, 4.23], [5.97, 8.23, 7.19], [10.02, 5.83, 2.82]]}}, "density": {"method": "The volume that VASP's r²SCAN+rVV10 gave after the learned potential's quench.", "known_error": "It was about 4% under the measured density in 32 chalcogenide glasses and films.", "g_per_cm3": 4.64}, "thermal_conductivity": {"method": "Calculated by the harmonic theory of Allen and Feldman, in r²SCAN+rVV10 without spin, by our plane-wave PAW DFT code. That relaxed the cell's atoms again at its volume, to 0.003 eV/Å, and found its force constants by perturbation theory, at 300 eV and Γ. They were interpolated to 4×4×4 wavevectors, with the long-ranged forces of the Born charges. A mode's diffusivity sums its couplings to the others by the heat flux, and we gave that sum's delta function a Gaussian's standard deviation of 0.45 meV, which is four spacings of the lower half of the modes. The modes have Bose–Einstein statistics, and the structure is frozen at every temperature. Anharmonicity, the long free paths of sound waves, any electrons' heat and a film's interfaces are left out.", "known_error": "It usually reads low, and it failed its check on changes. For about 35 chalcogenide glasses and films at room temperature, it gave a median of about 0.75 of the measured value, and 0.6 to 1.15 for eight in ten. Most bulk selenides read about 0.7, as did Ge₂Sb₂Te₅, the best-measured film, while one laboratory's films and two Te-rich glasses mostly read high. It followed the changes among bulk Ge–Ga–Se glasses, but among like tellurides it did worse than assuming none. Other temperatures are unchecked, and many such glasses soften or crystallise below 600 K.", "at_300_k_w_per_m_k": 0.221, "along_x_y_and_z_at_300_k_w_per_m_k": [0.211, 0.214, 0.239], "by_temperature_w_per_m_k": {"100 K": 0.192, "150 K": 0.208, "200 K": 0.216, "250 K": 0.219, "300 K": 0.221, "400 K": 0.223, "500 K": 0.224, "600 K": 0.225}}, "dielectric_response": {"method": "Perturbation theory in r²SCAN+rVV10 by our DFT code, on one shifted k-point, with the ions' part from the harmonic modes at Γ. One soft mode can dominate that part in a cell.", "known_error": "These weren't checked against measurements, and defect levels in a quenched cell's gap can inflate them. In 99 chalcogenide cells the electronic constant was a median 6% above that of a method in VASP, and the static one 9%. In this cell, the program warned that the k-points may be too few for this response.", "electronic_dielectric_constant": 11.4, "static_dielectric_constant": 22.3, "mean_born_charges_e": {"As": -0.54, "Ge": 2.17, "S": -2.34, "Se": -2.1}}, "run_times": ["r²SCAN+rVV10 relaxation, perturbation theory with a field and Allen–Feldman sums in our DFT code (103 atoms): 883 s on 16 vCPUs (AMD EPYC)."]}